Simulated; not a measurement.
{"formula": "La6Pd13Zn4", "space_group": "Im-3m", "property": "electron–phonon coupling and superconductivity", "method": {"name": "Harmonic phonons and their coupling to the electrons by linear response in r²SCAN, without spin–orbit coupling, and then the isotropic Eliashberg equations, with an assumed μ* of 0.13, the conventional value (arXiv:cond-mat/9604124), which we take at the phonons' root mean square energy", "program": "dft", "known_error": "In our tests on 39 superconductors it gave 0.3 to 5.5 times the measured transition temperature, and typically 1.3 times, on 20 its λ was typically 1.5 times the value inferred from experiment, and a few metals that hardly superconduct, or don't, got transitions of up to 12 K."}, "notes": ["The mesh of phonons stands for a supercell 17 Å wide. The electrons' smearing of 0.4 eV, with which the phonons were calculated, can hide a weak charge-density wave. For the sums over the Fermi surface, the phonons and their coupling were interpolated onto a much denser mesh.", "A transition temperature of zero means that none was found down to 0.1 K."], "values": {"electron_phonon_coupling_lambda": 0.25, "lambda_by_the_element_that_moves": {"La": 0.08, "Pd": 0.14, "Zn": 0.03}, "three_lowest_branches_share_of_lambda_percent": 10, "most_strongly_coupled_share_of_the_zone_that_gives_half_of_lambda_percent": 48, "superconducting_temperature_K": 0.0, "superconducting_temperature_at_other_mu_star_K": {"0.10": 0, "0.16": 0}, "superconducting_temperature_anisotropic_K": 0.0, "sommerfeld_coefficient_with_phonon_enhancement_mJ_per_K2_per_mol_of_formula_units": 25, "states_of_both_spins_at_fermi_level_per_eV_per_atom": 0.37, "plasma_energy_eV": 2.7, "root_mean_square_fermi_speed_1e6_m_per_s": 0.38, "coupling_weighted_logarithmic_mean_phonon_energy_meV": 10, "coupling_weighted_root_mean_square_phonon_energy_meV": 12, "lambda_times_mean_square_phonon_energy_meV2": 35, "phonon_energy_below_which_half_of_lambda_lies_meV": 10, "highest_phonon_energy_meV": 24}, "structure": {"cell": {"a": 9.713}, "sites": [["La", "12e", 0.3046, 0, 0], ["Pd", "2a", 0, 0, 0], ["Pd", "24h", 0, 0.3286, 0.3286], ["Zn", "8c", 0.25, 0.25, 0.25]], "relaxed_in": "r²SCAN", "starting_structure": "a calculated one from the Materials Project"}, "ground_state": {"method": "r²SCAN", "program": "dft", "energy_above_hull_meV_per_atom": 0, "magnetic_order": "none"}, "notes_on_the_results": {"notes": ["With an eighth of the points on the mesh for the Fermi surface, λ comes out 2% higher. The full mesh's density of states is within 3% of the converged one. The phonons' own mesh wasn't refined."]}, "run_times": {"this_property": ["r²SCAN single point, 2 runs (23 atoms): 10 s (3×3×3 k-mesh) and 16 s (6×6×6 k-mesh) on 4 vCPUs (AMD EPYC).", "r²SCAN relaxation (23 atoms, 5×5×5 k-mesh, 2 steps): 8 s on 16 vCPUs (AMD EPYC).", "r²SCAN DFPT electron–phonon coupling with its ground state, Boltzmann resistivity and Eliashberg equations (23 atoms, 4×4×4 k-mesh, 2×2×2 q-mesh, 10×10×10 fine k- and q-mesh): 52 min on 60 vCPUs (AMD EPYC).", "Together these used 52 vCPU-hours."]}}